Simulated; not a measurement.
{"formula": "LaZnIn2", "space_group": "Cmcm", "property": "relaxed structure and formation energy", "method": {"name": "r²SCAN", "program": "dft", "known_error": "On alloys and other crystals with few anions or none in our tests, it missed measured formation enthalpies by 0.05 eV per atom and volumes by 1.5% on average. Its competing phases and elements may have used any of our builds. Put on one zero, their energies agreed within 0.13 meV per atom in nine of ten, but about one magnetic run in fifty ended in another state."}, "notes": ["A learned potential took the relaxation's first steps, and DFT finished it. No distortion of lower symmetry was looked for, except any that an order of spins or orbitals brings, so the crystal may be unstable against one.", "The hull is built from a list of measured and predicted phases of these elements, in the same method. Most of those were relaxed by a learned potential and then loosely by DFT, which in a few left the potential's cell as it was.", "The states at the Fermi level are averaged over about 0.1 eV.", "The formation energy is relative to double hcp La, hcp Zn and tetragonal In.", "Our list of phases has no other structure of this formula, so none was compared."], "values": {"formation_energy_eV_per_atom": -0.472, "energy_above_hull_meV_per_atom": 101, "cohesive_energy_eV_per_atom": 3.02, "band_gap_eV": 0.0, "states_at_fermi_level_per_eV_per_atom": 0.47, "unenhanced_sommerfeld_coefficient_mJ_per_K2_per_mol_of_atoms": 1.1, "density_g_per_cm3": 7.25, "volume_Å3_per_atom": 24.84, "magnetic_order": "none", "dimensions_of_bonding": 3, "is_polar": false, "nearest_neighbours_Å": {"Zn–In": 2.88, "La–In": 3.27}, "neighbours": {"La": "10 In (4 at 3.27, 2 at 3.59 and 4 at 3.69 Å) and 3 Zn (1 at 3.30 and 2 at 3.37 Å)", "Zn": "6 In (4 at 2.88 and 2 at 2.99 Å) and 3 La (1 at 3.30 and 2 at 3.37 Å)", "In": "3 Zn (2 at 2.88 and 1 at 2.99 Å), 2 In at 2.94 and 3.01 Å and 5 La (2 at 3.27, 1 at 3.59 and 2 at 3.69 Å)"}, "lowest_mixture_of_other_formulas": [{"formula": "LaZn2In2", "space_group": "I4/mmm", "share_of_atoms": 0.625, "formation_energy_eV_per_atom": -0.514, "structure_is_by_analogy": true}, {"formula": "LaIn2", "space_group": "Imma", "share_of_atoms": 0.375, "formation_energy_eV_per_atom": -0.67, "structure_is_from": "the Materials Project"}], "energy_above_that_mixture_meV_per_atom": 101}, "structure": {"cell": {"a": 4.672, "b": 11.456, "c": 7.425}, "sites": [["La", "4c", 0, 0.0873, 0.25], ["Zn", "4c", 0, 0.7997, 0.25], ["In", "8f", 0, 0.3731, 0.052]], "relaxed_in": "r²SCAN", "before_relaxation": {"source": "a calculated one from the Alexandria database", "space_group": "Cmcm", "cell": {"a": 4.703, "b": 11.451, "c": 7.493}, "sites": [["La", "4c", 0, 0.0879, 0.25], ["Zn", "4c", 0, 0.8004, 0.25], ["In", "8f", 0, 0.3727, 0.0507]]}}, "notes_on_the_results": {"notes": ["No lower state came from starting with parallel or opposed spins."]}, "run_times": {"relaxation_and_ground_state": ["The learned potential PET-MAD, first guess at the structure, which DFT may not use (8 atoms): 18 s on 4 vCPUs (AMD EPYC).", "r²SCAN single point, 8 runs (8 atoms): from 11 s (192 k-points, light settings) to 38 s (162 k-points, spin-polarised, light settings) on 4 vCPUs (Intel Xeon), summing to 3.5 min.", "r²SCAN single point, 4 runs (16 atoms, 96 k-points, spin-polarised, light settings): 10 to 17 s each on 16 vCPUs (Intel Xeon), summing to 58 s.", "r²SCAN relaxation (8 atoms, 192 k-points, 7 steps): 19 s on 16 vCPUs (Intel Xeon).", "r²SCAN single point with band energies (8 atoms, 240 k-points, bands at 208 k-points): 20 s on 16 vCPUs (Intel Xeon).", "Together these used 41 vCPU-minutes."]}}